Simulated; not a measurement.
{"title": "Infrared bands before and after a step. First ligand exchange, on α-cristobalite SiO₂(101) with 4.9 single silanols per nm²: HfCp₂Me₂ binds at O–H and loses Me as CH₄", "sort": "first ligand exchange", "process": "Steps of this sort occur in a precursor's half-cycle of atomic layer deposition. These molecules and this surface are one of many combinations that were calculated for comparison, and need not be a working process.", "equation": "O–H* + HfCp₂Me₂ → O–Hf(C₅H₅)₂Me* + CH₄", "notation": "A star marks what is bound to the surface. Cp is cyclopentadienyl and Me is methyl.", "surface": "α-cristobalite SiO₂(101) with 4.9 single silanols per nm²", "molecules": ["HfCp₂Me₂, bis(cyclopentadienyl)dimethylhafnium", "CH₄, methane"], "series": [{"series": "on several surfaces: HfCp₂Me₂ binds at X–H and loses Me as CH₄", "what_changes": "the surface", "here": "α-cristobalite SiO₂(101) with 4.9 single silanols per nm²"}, {"series": "on α-cristobalite SiO₂(101) with 4.9 single silanols per nm²: M(C₅H₅)₂Me₂ binds at O–H and loses Me as CH₄", "what_changes": "the central atom M", "here": "Hf"}, {"series": "on α-cristobalite SiO₂(101) with 4.9 single silanols per nm²: Hf(C₅H₅)₂L₂ binds at O–H and loses L as HL", "what_changes": "the ligand L", "here": "Me"}, {"series": "on α-cristobalite SiO₂(101) with 4.9 single silanols per nm²: a precursor of Hf binds at O–H and loses Me as CH₄", "what_changes": "the rest of the precursor", "here": "HfCp₂Me₂"}], "method": {"structures": "The slab was cut from the bulk crystal, with two sheets of tetrahedra. Its lowest layers are held at the bulk's places, and their cut bonds are capped with H. Its top was annealed with the learned potential PET-MAD-S 1.6, and r²SCAN+rVV10 then chose among several forms. The cell has r²SCAN+rVV10's own lattice constants. A learned potential (or in a few steps a rule) proposed the step's product, and r²SCAN+rVV10 in our DFT code relaxed it and the surface before the step. Lower forms may exist. The periodic cell is 12.86 by 12.86 Å at 99°, with about 10 Å of vacuum along z. For this record each method relaxed all but the 40 held atoms again, in that same cell, by our quasi-Newton optimiser on VASP's forces, to 0.015 eV/Å unless a doubt says otherwise.", "dft": "Plane-wave PAW DFT in VASP 6.6.1, with a cutoff of 520 eV, the Γ point alone, Gaussian smearing of 0.01 eV, a dipole correction, and no spin unless a note says so. A value is r²SCAN+rVV10's unless it names another method.", "vibrations": "Each method's force constants are from central differences of its forces, at ±0.03 Å, or ±0.015 Å for an H on C, N, O, F or another H. Only the atoms whose positions are listed move: the added and the reacting groups, some other groups whose bond to H the step stretches, shortens or turns, and some of the atoms that hold them. The others are held in place, and atoms that a translation of the slab relates share their constants.", "bands": "A band gathers nearby modes with one assignment, and gives their summed intensity and their mean wavenumber, weighted by the intensities of r²SCAN+rVV10's modes. Another method's modes, and those with every moving H replaced by D, are matched by overlap, and left out where that is poor. Modes under 300 cm⁻¹ aren't given, nor the slab's own, nor most that are dark because like groups move out of phase. A band's coupling is the kinetic energy that the held neighbours would have as free masses, as a share of its own. It's stated from 4%, where the band is less sure, and the band is left out from 8%, or from 30% for a ligand's own motion. Some that are given still lie among the slab's own phonons, and would mix with them.", "assignments": "Our code makes the assignments, by each bond's share of the potential energy and the bends' kinetic energies. Shares are rough for bends, and for bonds in a ring or a bridge, so a name with a share under half is unsure too. “On” lists a group's bonded neighbours, and a dash says nothing of a bond's order. Symmetric and antisymmetric compare a bridge's bonds to like atoms, and otherwise the like bonds of the atom that is named first. A skeletal bend changes the directions of the named atom's bonds to heavy atoms. Its share is scaled down above 1100 cm⁻¹, where such motion is mostly recoil. A group is called hydrogen-bonded if its H points towards a C, N, O or F within 2.2 Å, and weakly so within 2.6 Å. Those limits are 2.3 and 2.9 Å for a heavier chalcogen or halogen, and 1.8 and 2.05 Å for a hydride. A force constant is the Cartesian one between the bond's two atoms, along the bond, and not a valence one.", "intensities": "An intensity is the usual double-harmonic one, per mole of cells, for only the named directions of the field. The normal one is from the slope of the whole cell's dipole, so it includes the slab's screening, and is that for a field in the vacuum. That slope is found from the forces in fields of ±0.1 V/Å in PBEsol, and otherwise from the displacements. The in-plane one sums both directions, from PBEsol's Born charges by perturbation theory, with no dipole correction. These are rough on so few k-points, and what their sum misses zero by is taken off the slab's own heavy atoms. ", "anharmonicity": "“With anharmonicity” is an estimate for stretches of H, which takes each bond as a Morse oscillator whose exponent is from DFT's forces at ±0.06 Å, with one exponent for all of a carbon's H. It's rough for hydrogen-bonded groups."}, "known_errors": ["Against 27 measured bands of groups on oxides and nitrides, mostly as powders or films, r²SCAN+rVV10's wavenumbers (with anharmonicity for stretches of H, and otherwise harmonic) are a median 1.5% off, or 27 cm⁻¹, with 11 too high. 25 are within 6%, and the worst is 9% off. Of 24 differences of 20 cm⁻¹ or more between like bands, 19 have the right sign, and their median error is 60%. 2 more measured bands couldn't be matched with a calculated one. 1 hadn't finished, and couldn't turn the verdict. That missed our marks, which were a median of 2.5%, nine in ten within 6%, four signs in five, and differences to 50%.", "Intensities weren't checked on surfaces. In 21 measured bands of 8 small gases, r²SCAN+rVV10's are a median 18% off, and lie between 0.7 and 1.6 times the measured ones, which are themselves unsure by 10 to 20%.", "The former's intensities of over 10 km/mol changed by a median of under 1% (at most 87%).", "The former's intensities of over 10 km/mol changed by a median 3% (at most 25%).", "Wavenumbers are unscaled, and are for this one structure at rest, with its periodic images moving in phase. Overtones, Fermi resonances, line widths, temperature, other conformers and sites, and coupling to groups that are held are all left out."], "before_the_step": {"moving_atoms": "Si₄H₄O₄", "modes_given": "12 of 36", "bands": [{"assignment": "O–H stretch of weakly hydrogen-bonded OH on Si", "at": "O106 O108", "modes": 2, "harmonic_per_cm": {"r²SCAN+rVV10": 3773, "rev-vdW-DF2": 3621, "PBEsol": 3587}, "with_anharmonicity_per_cm": 3582, "harmonic_with_D_per_cm": 2748, "bond_Å": {"r²SCAN+rVV10": 0.964, "rev-vdW-DF2": 0.976, "PBEsol": 0.979}, "force_constant_eV_per_Å2": 48.9, "hydrogen_bond": "2.55 Å from H to O"}, {"assignment": "O–H stretch of weakly hydrogen-bonded OH on Si", "at": "O98 O100", "modes": 2, "harmonic_per_cm": {"r²SCAN+rVV10": 3697, "rev-vdW-DF2": 3539, "PBEsol": 3492}, "with_anharmonicity_per_cm": 3499, "harmonic_with_D_per_cm": 2693, "bond_Å": {"r²SCAN+rVV10": 0.968, "rev-vdW-DF2": 0.981, "PBEsol": 0.985}, "force_constant_eV_per_Å2": 47.1, "hydrogen_bond": "2.30 Å from H to O"}, {"assignment": "bend of OH on Si", "at": "O98 O100", "share_percent": 62, "mixed_with": "Si–O stretch of OH on Si (20%); motion of the slab's own bonds (17%)", "modes": 2, "harmonic_per_cm": {"r²SCAN+rVV10": 982, "rev-vdW-DF2": 976, "PBEsol": 991}}, {"assignment": "Si–O stretch of OH on Si", "at": "O98 O100 O106 O108", "share_percent": 55, "mixed_with": "bend of OH on Si (26%); motion of the slab's own bonds (19%)", "modes": 6, "harmonic_per_cm": {"r²SCAN+rVV10": 916, "rev-vdW-DF2": 894, "PBEsol": 906}, "range_per_cm": [890, 957], "by_field_per_cm": {"normal": 924, "in_plane": 911}, "harmonic_with_D_per_cm": 880, "bond_Å": {"r²SCAN+rVV10": 1.63, "rev-vdW-DF2": 1.644, "PBEsol": 1.641}, "force_constant_eV_per_Å2": 26.3}], "strongest_left_out_for_their_coupling": ["torsion of OH on Si"], "positions_Å": "Si74 1.21 10.66 11.13; Si76 -2.52 13.84 11.13; Si82 1.27 15.45 11.49; Si84 -2.46 18.62 11.49; O98 1.45 11.35 12.60; O100 -2.28 14.52 12.60; H102 2.36 11.31 12.93; H104 -1.37 14.48 12.93; O106 0.92 14.72 12.91; O108 -2.81 17.89 12.91; H110 1.30 13.85 13.07; H112 -2.42 17.02 13.07"}, "after_the_step": {"moving_atoms": "HfSi₄C₁₁H₁₆O₄", "modes_given": "70 of 108", "bands": [{"assignment": "O–H stretch of weakly hydrogen-bonded OH on Si", "at": "O98 O100", "modes": 2, "harmonic_per_cm": {"r²SCAN+rVV10": 3721, "rev-vdW-DF2": 3577, "PBEsol": 3563}, "range_per_cm": [3714, 3727], "by_field_per_cm": {"normal": 3726, "in_plane": 3720}, "with_anharmonicity_per_cm": 3524, "harmonic_with_D_per_cm": 2710, "bond_Å": {"r²SCAN+rVV10": 0.967, "rev-vdW-DF2": 0.978, "PBEsol": 0.98}, "force_constant_eV_per_Å2": 47.6, "hydrogen_bond": "2.42 Å from H to O"}, {"assignment": "O–H stretch of weakly hydrogen-bonded OH on Si", "at": "O108", "modes": 1, "harmonic_per_cm": {"r²SCAN+rVV10": 3635, "rev-vdW-DF2": 3509, "PBEsol": 3407}, "with_anharmonicity_per_cm": 3418, "harmonic_with_D_per_cm": 2648, "bond_Å": {"r²SCAN+rVV10": 0.969, "rev-vdW-DF2": 0.98, "PBEsol": 0.987}, "force_constant_eV_per_Å2": 45.3, "hydrogen_bond": "2.27 Å from H to C"}, {"assignment": "C–H stretch of CH on two C and Hf", "at": "C114 C115 C116 C117 C118 C124 C125 C126 C127 C128", "modes": 10, "harmonic_per_cm": {"r²SCAN+rVV10": 3231, "rev-vdW-DF2": 3150, "PBEsol": 3157}, "range_per_cm": [3202, 3240], "with_anharmonicity_per_cm": 3107, "harmonic_with_D_per_cm": 2400, "normal_intensity_km_per_mol": {"r²SCAN+rVV10": 3.8, "rev-vdW-DF2": 3.3, "PBEsol": 6.7}, "in_plane_intensity_km_per_mol": {"PBEsol": 20}, "bond_Å": {"r²SCAN+rVV10": 1.081, "rev-vdW-DF2": 1.089, "PBEsol": 1.091}, "force_constant_eV_per_Å2": 33.7}, {"assignment": "antisymmetric C–H stretch of CH₃ on Hf", "at": "C134", "modes": 2, "harmonic_per_cm": {"r²SCAN+rVV10": 3071, "rev-vdW-DF2": 2989, "PBEsol": 3018}, "range_per_cm": [3062, 3077], "by_field_per_cm": {"normal": 3077, "in_plane": 3063}, "with_anharmonicity_per_cm": 2941, "harmonic_with_D_per_cm": 2271, "normal_intensity_km_per_mol": {"r²SCAN+rVV10": 11, "rev-vdW-DF2": 11, "PBEsol": 7.0}, "in_plane_intensity_km_per_mol": {"PBEsol": 9.2}, "bond_Å": {"r²SCAN+rVV10": 1.097, "rev-vdW-DF2": 1.105, "PBEsol": 1.106}, "force_constant_eV_per_Å2": 29.5}, {"assignment": "symmetric C–H stretch of CH₃ on Hf", "at": "C134", "modes": 1, "harmonic_per_cm": {"r²SCAN+rVV10": 2971, "rev-vdW-DF2": 2897, "PBEsol": 2909}, "with_anharmonicity_per_cm": 2841, "harmonic_with_D_per_cm": 2128, "normal_intensity_km_per_mol": {"r²SCAN+rVV10": 3.7, "rev-vdW-DF2": 3.7, "PBEsol": 3.4}, "in_plane_intensity_km_per_mol": {"PBEsol": 34}, "bond_Å": {"r²SCAN+rVV10": 1.098, "rev-vdW-DF2": 1.106, "PBEsol": 1.107}, "force_constant_eV_per_Å2": 29.3}, {"assignment": "bend of CH on two C and Hf", "at": "C114 C115 C116 C117 C118 C124 C125 C126 C127 C128", "share_percent": 50, "mixed_with": "C–C stretch of CH on two C and Hf (36%)", "modes": 4, "harmonic_per_cm": {"r²SCAN+rVV10": 1465, "rev-vdW-DF2": 1428, "PBEsol": 1427}, "range_per_cm": [1461, 1472], "harmonic_with_D_per_cm": 1351, "normal_intensity_km_per_mol": {"r²SCAN+rVV10": 3.2, "rev-vdW-DF2": 2.9, "PBEsol": 3.4}, "in_plane_intensity_km_per_mol": {"PBEsol": 11}}, {"assignment": "antisymmetric deformation of CH₃ on Hf", "at": "C134", "modes": 2, "harmonic_per_cm": {"r²SCAN+rVV10": 1447, "rev-vdW-DF2": 1406, "PBEsol": 1384}, "range_per_cm": [1442, 1450], "harmonic_with_D_per_cm": 1050, "normal_intensity_km_per_mol": {"r²SCAN+rVV10": 2.6, "rev-vdW-DF2": 2.6, "PBEsol": 3.7}, "in_plane_intensity_km_per_mol": {"PBEsol": 0.9}}, {"assignment": "C–C stretch of CH on two C and Hf", "at": "C115 C116 C117 C118 C125 C126 C127 C128", "share_percent": 72, "modes": 4, "harmonic_per_cm": {"r²SCAN+rVV10": 1395, "rev-vdW-DF2": 1365, "PBEsol": 1378}, "range_per_cm": [1391, 1399], "harmonic_with_D_per_cm": 1364, "normal_intensity_km_per_mol": {"r²SCAN+rVV10": 1.0, "rev-vdW-DF2": 0.9, "PBEsol": 1.6}, "in_plane_intensity_km_per_mol": {"PBEsol": 3.0}, "bond_Å": {"r²SCAN+rVV10": 1.415, "rev-vdW-DF2": 1.42, "PBEsol": 1.418}, "force_constant_eV_per_Å2": 29.3}, {"assignment": "bend of CH on two C and Hf", "at": "C114 C115 C116 C117 C118 C124 C125 C126 C127 C128", "modes": 2, "harmonic_per_cm": {"r²SCAN+rVV10": 1279, "rev-vdW-DF2": 1242, "PBEsol": 1225}, "harmonic_with_D_per_cm": 1003, "normal_intensity_km_per_mol": {"r²SCAN+rVV10": 0.2, "rev-vdW-DF2": 0.2, "PBEsol": 0.5}, "in_plane_intensity_km_per_mol": {"PBEsol": 1.0}}, {"assignment": "umbrella of CH₃ on Hf", "at": "C134", "modes": 1, "harmonic_per_cm": {"r²SCAN+rVV10": 1153, "rev-vdW-DF2": 1123, "PBEsol": 1091}, "harmonic_with_D_per_cm": 891, "normal_intensity_km_per_mol": {"r²SCAN+rVV10": 0.0, "rev-vdW-DF2": 0.0, "PBEsol": 0.9}}, {"assignment": "C–C stretch of CH on two C and Hf", "at": "C115 C116 C117 C118 C125 C126 C127 C128", "share_percent": 66, "modes": 2, "harmonic_per_cm": {"r²SCAN+rVV10": 1152, "rev-vdW-DF2": 1128, "PBEsol": 1139}, "harmonic_with_D_per_cm": 1093, "normal_intensity_km_per_mol": {"r²SCAN+rVV10": 1.3, "rev-vdW-DF2": 0.9, "PBEsol": 1.1}, "in_plane_intensity_km_per_mol": {"PBEsol": 0.7}, "bond_Å": {"r²SCAN+rVV10": 1.415, "rev-vdW-DF2": 1.42, "PBEsol": 1.418}, "force_constant_eV_per_Å2": 29.3}, {"assignment": "bend of CH on two C and Hf", "at": "C114 C115 C116 C117 C118 C124 C125 C126 C127 C128", "mixed_with": "C–C stretch of CH on two C and Hf (18%)", "modes": 4, "harmonic_per_cm": {"r²SCAN+rVV10": 1085, "rev-vdW-DF2": 1054, "PBEsol": 1047}}, {"assignment": "Si–O stretch of O on Hf and Si", "at": "O106", "share_percent": 58, "modes": 1, "harmonic_per_cm": {"r²SCAN+rVV10": 1045, "rev-vdW-DF2": 1013, "PBEsol": 1013}, "harmonic_with_D_per_cm": 1041, "bond_Å": {"r²SCAN+rVV10": 1.598, "rev-vdW-DF2": 1.612, "PBEsol": 1.611}, "force_constant_eV_per_Å2": 28.3}, {"assignment": "bend of CH on two C and Hf", "at": "C114 C115 C116 C117 C118 C124 C125 C126 C127 C128", "share_percent": 54, "mixed_with": "C–C stretch of CH on two C and Hf (31%)", "modes": 4, "harmonic_per_cm": {"r²SCAN+rVV10": 1036, "rev-vdW-DF2": 1005, "PBEsol": 1006}, "range_per_cm": [1030, 1040], "harmonic_with_D_per_cm": 787}, {"assignment": "Si–O stretch of OH on Si", "at": "O98 O100 O108", "share_percent": 46, "mixed_with": "bend of OH on Si (28%); motion of the slab's own bonds (22%)", "modes": 3, "harmonic_per_cm": {"r²SCAN+rVV10": 977, "rev-vdW-DF2": 960, "PBEsol": 965}, "range_per_cm": [967, 981], "by_field_per_cm": {"normal": 970, "in_plane": 977}, "bond_Å": {"r²SCAN+rVV10": 1.623, "rev-vdW-DF2": 1.637, "PBEsol": 1.632}, "force_constant_eV_per_Å2": 27.2}, {"assignment": "bend of CH on two C and Hf", "at": "C115 C116 C117 C118 C124 C125 C126 C127 C128", "modes": 4, "harmonic_per_cm": {"r²SCAN+rVV10": 928, "rev-vdW-DF2": 899, "PBEsol": 901}, "range_per_cm": [912, 941], "by_field_per_cm": {"normal": 931, "in_plane": 926}, "harmonic_with_D_per_cm": 734}, {"assignment": "bend of OH on Si", "at": "O98 O108", "share_percent": 35, "mixed_with": "Si–O stretch of OH on Si (33%); bend of CH on two C and Hf (15%)", "modes": 1, "harmonic_per_cm": {"r²SCAN+rVV10": 918, "rev-vdW-DF2": 895, "PBEsol": 908}}, {"assignment": "Si–O stretch of OH on Si", "at": "O98 O100 O108", "share_percent": 42, "mixed_with": "bend of OH on Si (34%); motion of the slab's own bonds (15%)", "modes": 2, "harmonic_per_cm": {"r²SCAN+rVV10": 898, "rev-vdW-DF2": 874, "PBEsol": 885}, "range_per_cm": [888, 907], "by_field_per_cm": {"normal": 890, "in_plane": 899}, "bond_Å": {"r²SCAN+rVV10": 1.624, "rev-vdW-DF2": 1.637, "PBEsol": 1.632}, "force_constant_eV_per_Å2": 27.2}, {"assignment": "skeletal bend at CH on two C and Hf", "at": "C114 C115 C116 C117 C124 C125 C126 C127", "share_percent": 59, "mixed_with": "bend of CH on two C and Hf (21%); skeletal bend at Hf on 11 C and O (15%)", "modes": 4, "harmonic_per_cm": {"r²SCAN+rVV10": 859, "rev-vdW-DF2": 833, "PBEsol": 827}, "range_per_cm": [857, 864], "in_plane_intensity_km_per_mol": {"PBEsol": 1.4}}, {"assignment": "bend of CH on two C and Hf", "at": "C114 C115 C116 C117 C118 C124 C125 C126 C127 C128", "modes": 6, "harmonic_per_cm": {"r²SCAN+rVV10": 823, "rev-vdW-DF2": 796, "PBEsol": 793}, "range_per_cm": [807, 847], "by_field_per_cm": {"normal": 829, "in_plane": 822}, "harmonic_with_D_per_cm": 634}, {"assignment": "rock of CH₃ on Hf", "at": "C134", "share_percent": 80, "modes": 1, "harmonic_per_cm": {"r²SCAN+rVV10": 747, "rev-vdW-DF2": 723, "PBEsol": 731}, "harmonic_with_D_per_cm": 542, "normal_intensity_km_per_mol": {"r²SCAN+rVV10": 0.1, "rev-vdW-DF2": 0.1, "PBEsol": 0.0}}, {"assignment": "skeletal bend at CH on two C and Hf", "at": "C114 C115 C116 C117 C124 C125 C126 C127", "modes": 4, "harmonic_per_cm": {"r²SCAN+rVV10": 628, "rev-vdW-DF2": 604, "PBEsol": 610}, "range_per_cm": [624, 631], "harmonic_with_D_per_cm": 554, "normal_intensity_km_per_mol": {"r²SCAN+rVV10": 0.8, "rev-vdW-DF2": 0.8, "PBEsol": 0.7}}, {"assignment": "rock of CH₃ on Hf", "at": "C134", "share_percent": 75, "coupling_percent": 8, "modes": 1, "harmonic_per_cm": {"r²SCAN+rVV10": 587, "rev-vdW-DF2": 577, "PBEsol": 573}, "harmonic_with_D_per_cm": 446}, {"assignment": "Hf–C stretch of CH₃ on Hf", "at": "C134", "share_percent": 74, "mixed_with": "torsion of OH on Si (22%)", "modes": 1, "harmonic_per_cm": {"r²SCAN+rVV10": 478, "rev-vdW-DF2": 462}, "harmonic_with_D_per_cm": 429, "normal_intensity_km_per_mol": {"r²SCAN+rVV10": 0.2, "rev-vdW-DF2": 0.4}, "bond_Å": {"r²SCAN+rVV10": 2.264, "rev-vdW-DF2": 2.274, "PBEsol": 2.265}, "force_constant_eV_per_Å2": 8.1}, {"assignment": "torsion of OH on Si", "at": "O108", "share_percent": 71, "mixed_with": "Hf–C stretch of CH₃ on Hf (24%)", "modes": 1, "harmonic_per_cm": {"r²SCAN+rVV10": 457, "rev-vdW-DF2": 440}, "harmonic_with_D_per_cm": 345}, {"assignment": "Hf–C stretch of CH on two C and Hf", "at": "C114 C115 C124 C125 C126", "share_percent": 57, "mixed_with": "skeletal bend at CH on two C and Hf (20%)", "coupling_percent": 8, "modes": 2, "harmonic_per_cm": {"r²SCAN+rVV10": 302, "rev-vdW-DF2": 292, "PBEsol": 298}, "harmonic_with_D_per_cm": 279, "normal_intensity_km_per_mol": {"r²SCAN+rVV10": 1.8, "rev-vdW-DF2": 1.7, "PBEsol": 2.5}, "bond_Å": {"r²SCAN+rVV10": 2.5, "rev-vdW-DF2": 2.506, "PBEsol": 2.488}, "force_constant_eV_per_Å2": 3.3}], "strongest_left_out_for_their_coupling": ["torsion of OH on Si", "skeletal bend at Si on four O", "Hf–O stretch of O on Hf and Si"]}, "difference_spectrum": {"about": "r²SCAN+rVV10's harmonic spectrum of the moving groups alone, after the step less before, for a field along the normal, with Gaussian lines 20 cm⁻¹ wide at half height. These are its largest peaks above 1120 cm⁻¹ that come from the bands given, each as the km/mol of one line of the same height. A band that only shifts makes a loss beside a gain, though one of the two can be too low or too weak to be listed. Gases aren't included. Nor are any groups that were held, whose intensities can change by as much or more, as an adsorbate screens or turns them.", "peaks": [{"per_cm": 3773, "mostly": "O–H stretch of weakly hydrogen-bonded OH on Si"}, {"per_cm": 3727, "mostly": "O–H stretch of weakly hydrogen-bonded OH on Si"}, {"per_cm": 3696, "mostly": "O–H stretch of weakly hydrogen-bonded OH on Si"}, {"per_cm": 3635, "mostly": "O–H stretch of weakly hydrogen-bonded OH on Si"}, {"per_cm": 3237, "mostly": "C–H stretch of CH on two C and Hf"}, {"per_cm": 3077, "mostly": "antisymmetric C–H stretch of CH₃ on Hf"}, {"per_cm": 2971, "gain": 3.7, "mostly": "symmetric C–H stretch of CH₃ on Hf"}, {"per_cm": 1468, "gain": 3.2, "mostly": "bend of CH on two C and Hf"}, {"per_cm": 1454, "gain": 3.0, "mostly": "antisymmetric deformation of CH₃ on Hf"}, {"per_cm": 1154, "gain": 1.3, "mostly": "C–C stretch of CH on two C and Hf"}], "held_groups": "By PBEsol's forces in fields of ±0.1 V/Å, and with each bond as a local mode, the held bonds' stretches' summed normal intensity goes from 24 to 25 km/mol for 4 O–H."}, "run_times": ["r²SCAN+rVV10 relaxation in VASP, after a rough warm-up in PBEsol, 2 runs (112 to 136 atoms): 509 to 802 s each on 32 vCPUs (AMD EPYC).", "r²SCAN+rVV10 force constants and dipole derivatives by finite differences in VASP, after a rough warm-up in PBEsol, 15 runs (112 to 136 atoms): 931 to 12,328 s each on 32 vCPUs (AMD EPYC, Intel Xeon).", "rev-vdW-DF2 relaxation in VASP, after a rough warm-up in PBEsol, 2 runs (112 to 136 atoms): 1,218 to 1,349 s each on 16 vCPUs (AMD EPYC).", "rev-vdW-DF2 force constants and dipole derivatives by finite differences in VASP, after a rough warm-up in PBEsol, 11 runs (112 to 136 atoms): 682 to 11,936 s each on 16 vCPUs (AMD EPYC, Intel Xeon).", "PBEsol relaxation in VASP, after a rough warm-up in PBEsol, 2 runs (112 to 136 atoms): 649 to 1,427 s each on 16 vCPUs (AMD EPYC).", "PBEsol force constants and dipole derivatives by finite differences in VASP, after a rough warm-up in PBEsol, 11 runs (112 to 136 atoms): 516 to 7,804 s each on 16 vCPUs (AMD EPYC, Intel Xeon).", "PBEsol Born charges by perturbation theory in VASP, after a rough warm-up in PBEsol, 2 runs (112 to 136 atoms): 2,656 to 5,181 s each on 16 vCPUs (Intel Xeon).", "PBEsol forces in two fields along the normal in VASP, after a rough warm-up in PBEsol, 2 runs (112 to 136 atoms): 276 to 574 s each on 16 vCPUs (AMD EPYC)."]}